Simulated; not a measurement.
{"film": "RhAl", "face": "RhAl(110)", "precursor": "Rh(CH2CHCH2)3", "co_reactants": ["AlH3(N(CH3)3)"], "about": "A calculated cycle of thermal atomic layer deposition (ALD), in growth on one face of the film itself, so it says nothing of nucleation on another material. Its values are calculated, and use a measurement only where they say so. The precursor and the process may never have been tried, and volatility wasn't calculated. * marks an adsorbed species, (g) a gas and (s) a solid. Formulas show which atoms are joined, and no multiple bonds.", "caveat": "In rev-vdW-DF2's tests of this slab with Cl, CO and an adatom, a finer k-mesh than the energies' moved an energy of adsorption by up to 0.04 eV (2.3%), a wider cell (where the site was the same) by 0.009 eV (0.5%), and more held layers by 0.06 eV (3.7%), where the percentages are of those energies' mean size.", "series": ["Thermal ALD on RhAl(110) with AlH3(N(CH3)3), in which the metal's precursor changes", "Thermal ALD on RhAl(110) from Rh(CH2CHCH2)3, in which the co-reactant changes", "Thermal ALD from Rh(CH2CHCH2)3 and AlH3(N(CH3)3), in which the film or its face changes"], "conditions": "Rh(CH2CHCH2)3 at 10 Pa for 2 s, then AlH3(N(CH3)3) at 100 Pa for 10 s, each followed by 5 s in vacuum.", "method": {"slab": "The slab was cut from the crystal at rev-vdW-DF2's lattice (a = 2.990 Å), and is 6.4 Å thick, with its lowest 50% of atoms held and Al and Rh outermost. In rev-vdW-DF2 it had the lowest surface energy of 8 endings of 5 low-index faces that aren't polar, each in its smallest cell, at chemical potentials midway between those of the film's equilibria with its two neighbouring solids.", "dft": "Plane-wave PAW DFT in our DFT code. Each adsorbed fragment and each step was calculated alone on a slab about 11 to 14 Å wide. Learned potentials proposed poses and paths, and rev-vdW-DF2 gave the structures and the adsorbates' harmonic vibrations. r²SCAN+rVV10, optB88-vdW and RPBE are single points on those. optB88-vdW is close kin to rev-vdW-DF2, so their agreement shows little. RPBE has no dispersion, and can leave a molecule unbound on those structures, which acts as a false barrier to its landing, so its kinetics means little for bulky precursors.", "network": "The steps were listed by rule: the loss of each ligand, the scissions of small fragments, chosen transfers of H and of ligands, and the ways to volatile products. A step outside that list may be faster. A metal complex or silane that any of our cycles doses is taken only in the pose in which it lands, even where a step makes it on the face. Some have a form that is lower by 0.2 to about 2 eV, so such a step can be far too slow. A larger ligand breaks down only by the one or two routes that a rough search with the learned potential PET-MAD found easiest, and takes H in one order. That choice matters: for one Ru precursor, adding other cycles' carbon fragments cut the growth 7 to 600 times, and the precursor's own deposition thousands of times. The co-reactant by itself runs on all this cycle's steps, which depend on the precursor's ligands, so its own deposit, and whether growth counts as self-limited, can differ greatly between cycles on one face.", "rates": "Harmonic transition-state theory, on the adsorbates' own modes less a saddle's lowest, with those under 50 cm⁻¹ raised to that, and ideal gases with their full entropy. There's no tunnelling, and equivalent paths count once. Diffusion and a molecule's landing in its adsorbed state are assumed to have no barrier. An atom joins or leaves a solid, with no barrier, as a bare adatom. On a flat face a lone one usually lies well above the solid, so the last ligand may leave more easily at a real step or island. A metal atom can also do so with one of the face's O, as at a kink, and in a further run with one halogen. Either can give etching, which may or may not be real. Where DFT's layers of a compound film's own elements, or of Al or Zn, gather into islands, atoms also pass straight between those and the solids, which can speed etching as well as growth, though a step's values are a lone adatom's. Other atoms first have to leave theirs.", "simulation": "Our own mean-field rate equations, with 15 sites a nm² and nothing fitted to measurements, ran from the clean face for up to 100 cycles. Residues can go on building up for thousands, so even a growth that isn't marked as still changing may later fall, or stop. By-products never return, one with a metal, Si or B but no C or H leaves no faster than its vapour pressure in that functional allows (where it isn't also a reactant, and the calculated solids and 100 Pa of O2 can make it up; RPBE's is often many powers of ten above the others', and can give false etching), and the face keeps its structure. In a cycle, residues stay on top and block the face, and a solid that their chemical potentials favour is only noted. The precursor was also run by itself, on the steps that all its cycles on this face share, and once more with its metal's carbides, nitrides, oxides and phosphides free to grow and one atomic layer of the film within reach. Any carbon of its own can also become graphite, with no barrier, in a third such run, and in no other. In those three its own O, and its N except on a nitride, are crowded as its other fragments are. No other solid has a surface of its own, so the model can miss the growth of an oxide that ends a real window. The cycles ended sooner only where they repeated exactly, or were very slow to integrate. Any others are marked as still changing if their deposit varied by over 5% plus 0.005 atoms a nm² in the last 30, unless they swing. A swing's mean can depend on the time steps. The metal and each calculated compound of the film's two elements can grow, with no barrier to nucleation or to mixing, though a bare metal atom reaches a compound only through its pure solid, and one atomic layer of the earlier film can react in each cycle, or in the whole of a reactant's run by itself. Many windows rest on that depth. Bare foreign adatoms that are under 1e-20 a site name no solid, unless the face also holds islands of them, or bare carbon chains.", "crowding": "A fragment's binding weakens as in DFT's layers of it, or of one with the same two or more atoms other than H, and steeply beyond the densest, which a small cell can make too sharp for a large ligand. Any other, and NH3, is raised by the layer's spreading pressure times its van der Waals footprint, and if it's volatile by at most its binding. Any attraction in DFT's layers is left out, unless single atoms gather into islands. A gas with a calculated vapour pressure counts as volatile above 1e-4 Pa, a sharp switch that can itself start or stop the growth. Only this cycle's own layers lend their curves, so another cycle on this face may crowd the same fragment differently. A molecule that may lie on top of the layer takes almost no room, so one that evaporates slowly can pile up past a layer. A metal complex's saddle is raised as its reactants are, and any other by the mean of its two sides. There are no hydrogen bonds between unlike species, so NH3 and H2O are hindered too much. In 5678 of our rev-vdW-DF2 calculations of a fragment or a saddle in a layer of another, made after this rule was chosen, the mean rise was 0.52 eV, and 0.80 eV by this rule, whose mean error was 0.50 eV (77% of the rises' mean size). 40% of those layers were of O, CO, Cl or F, and 75% on pure metals. A full layer can jam, since a step's products need their whole size in it, which can give a false lack of growth. Growth can be very sensitive to those sizes: making one residue 7% smaller cut one cycle's a hundredfold, and giving fragments that differ only in H their own sizes, in place of one, moved some onsets by over 200 K, in several functionals alike. The model also assumes that H crowds only H, that bare metal atoms crowd only each other, that a co-reactant's own O, N, halogen, Si, B, Al or Zn species crowd only each other (but for O beside a halide or oxide precursor), and that all the rest crowd each other. In DFT's layers those groups do crowd each other. The assumption stands in for a real layer's defects and for reactions on top of it, so the groups' amounts can add up to more than a real face holds. One further run has a single group. Where a layer was calculated in two cells, and its lone fragment binds more strongly in the wider one than in the narrower, that gain is left out, as is any smaller repulsion. Once off its Al, the alane's amine is crowded with the precursor's residues, on its own layer's curve, but is raised by at most its binding."}, "checks_against_measurements": ["This model missed our pass mark against published processes (70% of each outcome right, and temperatures within 50 K, better than guessing their median and 75% in order). So did an earlier version, whose cases guided its changes. It ran at its own doses, on flat faces, and is fitted to no case, but wasn't built blind to any. Growth counted, self-limited or not, at any temperature that the paper tried, unless one foreign solid stayed favoured. The figures are rev-vdW-DF2's. Its new cases are too few for a pass. Of 6 processes that grew the metal, it grew it in 3, but all of those are just old cases with one more dose. In 6 that grew an oxide or a nitride, it grew no metal, but nothing else either. For 7 precursors, its temperatures of decomposition were a mean 219 K from the published ones (42% of the absolute temperature; +162 K with its sign), or 120 K (23%; +40 K) if their carbon can become graphite, against 85 K for guessing their median. Many of the published ones are only upper bounds, and one is disputed. On the old cases, which are no test of the changes, it grew the metal in 19 of the 24 that did (RPBE in 4, and rev-vdW-DF2 in 2 if every adsorbate crowds every other), and wrongly in 3 of the 11 that didn't. It was off by 78 K (16%; +58 K) in 18 lowest reported temperatures of growth, against 47 K for guessing, and by 267 K (50%; +255 K) in 8 of decomposition, or 126 K (24%; +37 K) with graphite, against 86 K. Temperatures outside 50 to 650 °C count as those ends, and without graphite 9 of the 15 precursors didn't decompose below 650 °C. Most of the processes that grew the metal burn the ligands of Ru, Rh or Ir, and none confirms the model's growth from a chloride, or of a silicide or an aluminide.", "Against the tabulated enthalpies of 26 whole reactions of 12 precursors (halides, carbonyls and RuO₄), for each molecule of precursor, the mean absolute error was 1.57 eV (47% of the mean size) in rev-vdW-DF2, 1.59 (47%) in r²SCAN+rVV10, 1.94 (57%) in optB88-vdW and 1.76 (52%) in RPBE. Every one was too far uphill in every method, so the methods' spread doesn't show this error. VASP repeated three of them in all but RPBE, and was a further 0.05 to 0.36 eV uphill (2% to 13% of the error). In rev-vdW-DF2, 93 differences between them of over 0.3 eV (5.1 on average) were 15% off, and 95% had the right sign. So rev-vdW-DF2 missed our pass mark (0.5 eV and 15%). For 3 that burn two precursors' ligands, the mean absolute error was 5.53 eV (8.9% of the mean size) in rev-vdW-DF2, 4.46 (7.1%) in r²SCAN+rVV10, 5.67 (9.1%) in optB88-vdW and 4.88 (7.8%) in RPBE. So rev-vdW-DF2 missed our pass mark (the same).", "Against 15 barriers of small molecules on Ru, Rh, Ir and NiAl, derived from measurements (three are those of functionals that match molecular beams, one of them RPBE), the mean absolute error was 0.41 eV (46% of the mean size) in rev-vdW-DF2, 0.50 (55%) in r²SCAN+rVV10, 0.35 (39%) in optB88-vdW and 0.16 (18%) in RPBE. On average rev-vdW-DF2 put the 7 from the gas 0.56 eV (77%) too low, the 5 splittings on the surface 0.29 eV (31%) too low and the 3 recombinations 0.28 eV (22%) too high. In rev-vdW-DF2, 29 differences between them of over 0.2 eV (0.87 on average) were 58% off, and 86% had the right sign. So rev-vdW-DF2 missed our pass mark (0.2 eV and 25%, with differences under 50% off and 85% right in sign). RPBE met it. Trends between faces are barely tested. No measured case had a halogen, a precursor or a large ligand, or was on Mo or a silicide.", "Against 9 binding energies of H, O and small molecules on Ru, Rh and Ir, derived from measurements, the mean absolute error was 0.33 eV (29% of the mean size) in rev-vdW-DF2, 0.49 (43%) in r²SCAN+rVV10, 0.33 (29%) in optB88-vdW and 0.29 (25%) in RPBE. In rev-vdW-DF2, all of them were too strong. RPBE's error is mostly that of NH₃ and two alkanes, which it binds too weakly or not at all. In rev-vdW-DF2, 7 differences between them of over 0.2 eV (0.61 on average) were 25% off, and 100% had the right sign. So rev-vdW-DF2 missed our pass mark (0.2 eV and 25%, with differences under 50% off and 85% right in sign). Trends between faces are barely tested. No measured case had a halogen, a precursor or a large ligand, or was on Mo or a compound."], "this_network": {"fragments": 72, "steps": {"with a saddle": 107, "with no saddle on their lowest proposed path": 1, "with an estimated top": 2}, "layers": 15}, "how_steps_are_given": "Each functional's list is the reaction energy and the barrier (electronic, in eV), and log10 of the rate constant per second at 200, 300 and 400 °C. All are for the bare face, and count from reactants that lie apart, so crowding changes them. A rate is the constant times each reactant's coverage, and a landing's is for one site at its dose's pressure. The bonds and the prefactor are rev-vdW-DF2's, and the prefactor goes with the electronic barrier at 300 °C. The lists of fastest steps rank only scissions, chosen transfers and desorption, and not additions or most other reverse steps, which may be faster.", "cycle": {"simulation": "rev-vdW-DF2's at 375 °C", "outcome": "the cycles deposit an excess of the co-reactant's metal, off the film's composition, with solid C favoured; the co-reactant by itself, from the clean face, goes on depositing its own metal", "its last cycle's balance for each Rh atom, to two figures, without traces but with side reactions, which an endless supply of gas can make huge": "Rh(CH2CHCH2)3(g) + 6.7e+07 AlH3(N(CH3)3)(g) → 0.066 Rh4Al13(s) + 0.023 Rh2Al5(s) + 0.34 Rh2Al9(s) + 6.7e+07 Al(s) + 6.7e+07 N(CH3)3(g) + 1.8 CH3NCH2(g) + 11 C2H4(g) + 99 HCN(g) + 1e+08 H2(g) + 190 CH4(g)", "route": "One closed route along that cycle's net flows, for one unit of Rh2Al9. Others run beside it, so its net reaction needn't be the balance.", "net": {"reaction": "2 Rh(CH2CHCH2)3(g) + 9 AlH3(N(CH3)3)(g) → Rh2Al9(s) + 9 N(CH3)3(g) + 9 C2H4(g) + 21/2 H2(g)", "electronic energy, and free energy at 200, 300 and 400 °C with each gas at 1 bar, in eV": {"rev-vdW-DF2": [-5.02, -16.56, -18.87, -21.18], "r²SCAN+rVV10": [-4.72, -16.26, -18.57, -20.87], "optB88-vdW": [-3.61, -15.15, -17.46, -19.76], "RPBE": [-8.42, -19.96, -22.27, -24.57]}, "agreement": "The functionals agree on the sign at 300 °C, where they differ by up to 4.81 eV, or 25% of its mean size.", "by_other_methods": {"about": "Enthalpy at 298 K, partly from measurement. The gases and the solid's free atoms are in each method, in Gaussians, with rev-vdW-DF2's vibrations. The atoms condense by their elements' measured enthalpies of sublimation (CRC Handbook, 2000), and a compound forms from its elements in rev-vdW-DF2. It has no spin–orbit coupling, whose lowering of a heavy atom would put deposition further downhill. No rate or simulation uses it. Against the tabulated enthalpies of 12 reductions of gaseous halides and oxides by H₂, the mean absolute error was 0.46 eV (20% of the mean size) in ωB97M-V, 0.55 (23%) in ωB97M(2) and 0.35 (15%) in CCSD(T). So ωB97M-V missed our pass mark (0.5 eV and 15%). On the 26 reactions by which the slabs' methods were checked, the mean absolute error was 0.72 eV (21% of the mean size) in ωB97M-V, 0.85 (25%) in ωB97M(2) and 0.32 (9.4%) in CCSD(T). On the 3 that burn ligands, the mean absolute error was 1.68 eV (2.7% of the mean size) in ωB97M-V, 1.68 (2.7%) in ωB97M(2) and 0.32 (2.1%) in CCSD(T) (on the 1 that gave a value). No scored case had Rh or Ir.", "enthalpy_at_25_°C_eV": {"CCSD(T)": -4.74, "ωB97M-V": -5.15, "ωB97M(2)": -3.56}}}, "doses": [{"dose": "Rh(CH2CHCH2)3", "sum": "2 Rh(CH2CHCH2)3(g) + 18 Al* → Rh2Al9(s) + 9 AlH* + 21/2 H2(g) + 9 C2*", "steps": [{"step": "Rh(CH2CHCH2)3(g) → Rh(CH2CHCH2)3*", "times": "2", "rev-vdW-DF2": [-0.8, 0.0, 3.7, 3.7, 3.7], "r²SCAN+rVV10": [-1.04, 0.0, 3.7, 3.7, 3.7], "optB88-vdW": [-0.82, 0.0, 3.7, 3.7, 3.7], "RPBE": [0.41, 0.41, -5.4, -4.5, -3.8]}, {"step": "Rh(CH2CHCH2)3* → Rh(CH2CHCH2)2(CH2CHCH)* + H*", "times": "2", "rev-vdW-DF2": [-1.66, 0.57, 8.0, 8.9, 9.5], "r²SCAN+rVV10": [-1.82, 0.59, 7.7, 8.6, 9.3], "optB88-vdW": [-1.44, 0.61, 7.6, 8.5, 9.2], "RPBE": [-0.46, 0.71, 6.4, 7.6, 8.4], "bonds_at_the_saddle": "C–H 1.62 Å", "log10_prefactor": 13.9}, {"step": "Rh(CH2CHCH2)2(CH2CHCH)* → Rh(CH2CHCH2)2* + CH2CHCH*", "times": "2", "rev-vdW-DF2": [-0.23, 0.5, 9.0, 9.9, 10.5], "r²SCAN+rVV10": [-0.38, 0.36, 10.5, 11.1, 11.6], "optB88-vdW": [-0.2, 0.48, 9.3, 10.1, 10.7], "RPBE": [-0.38, 0.4, 10.2, 10.9, 11.3], "bonds_at_the_saddle": "Rh–C 2.98 Å", "log10_prefactor": 14.3}, {"step": "Rh(CH2CHCH2)2* → Rh(CH2CHCH2)(CH2CHCH)* + H*", "times": "2", "rev-vdW-DF2": [-0.48, 0.44, 9.4, 10.1, 10.6], "r²SCAN+rVV10": [-0.5, 0.44, 9.3, 10.0, 10.5], "optB88-vdW": [-0.47, 0.46, 9.1, 9.8, 10.3], "RPBE": [-0.55, 0.36, 10.1, 10.7, 11.1], "bonds_at_the_saddle": "C–H 1.56 Å", "log10_prefactor": 13.9}, {"step": "Rh(CH2CHCH2)(CH2CHCH)* → Rh(CH2CHCH2)* + CH2CHCH*", "times": "2", "note": "Its lowest proposed path had no saddle. Any further barrier is the height of a pose on that path over the lowest one.", "rev-vdW-DF2": [1.11, 1.5, 3.5, 5.0], "r²SCAN+rVV10": [1.1, 1.12, 1.7, 3.7, 5.2], "optB88-vdW": [1.07, 1.11, 1.9, 3.8, 5.2], "RPBE": [0.91, 1.01, 2.9, 4.7, 6.0], "log10_prefactor": 13.6}, {"step": "Rh(CH2CHCH2)* → Rh(CH2CHCH)* + H*", "times": "2", "rev-vdW-DF2": [0.13, 0.71, 6.4, 7.5, 8.2], "r²SCAN+rVV10": [0.11, 0.67, 6.8, 7.8, 8.5], "optB88-vdW": [0.28, 0.87, 4.7, 6.1, 7.0], "RPBE": [0.54, 1.02, 3.1, 4.7, 5.8], "bonds_at_the_saddle": "C–H 1.68 Å", "log10_prefactor": 13.7}, {"step": "Rh(CH2CHCH)* → Rh* + CH2CHCH*", "times": "2", "rev-vdW-DF2": [0.7, 0.94, 3.5, 5.2, 6.5], "r²SCAN+rVV10": [0.66, 0.96, 3.3, 5.1, 6.3], "optB88-vdW": [0.64, 0.87, 4.3, 5.9, 7.0], "RPBE": [0.62, 0.9, 4.0, 5.6, 6.8], "bonds_at_the_saddle": "Rh–C 2.92 Å", "log10_prefactor": 13.5}, {"step": "CH2CHCH* → CHCHCH* + H*", "times": "6", "rev-vdW-DF2": [0.03, 0.56, 8.2, 9.1, 9.7], "r²SCAN+rVV10": [0.0, 0.57, 8.1, 9.0, 9.6], "optB88-vdW": [0.09, 0.58, 8.0, 8.8, 9.5], "RPBE": [0.14, 0.65, 7.2, 8.2, 9.0], "bonds_at_the_saddle": "C–H 1.70 Å", "log10_prefactor": 14.0}, {"step": "CHCHCH* → C2H2* + CH*", "times": "6", "rev-vdW-DF2": [0.15, 1.21, 1.1, 3.2, 4.7], "r²SCAN+rVV10": [0.02, 1.29, 0.2, 2.5, 4.1], "optB88-vdW": [0.13, 1.18, 1.4, 3.5, 4.9], "RPBE": [0.21, 1.29, 0.2, 2.5, 4.1], "bonds_at_the_saddle": "C–C 2.36 Å", "log10_prefactor": 13.8}, {"step": "2 CH* → C2H2*", "times": "3", "rev-vdW-DF2": [-1.41, 0.62, 6.2, 7.4, 8.2], "r²SCAN+rVV10": [-1.43, 0.71, 5.2, 6.5, 7.5], "optB88-vdW": [-1.29, 0.72, 5.1, 6.4, 7.4], "RPBE": [-1.54, 0.56, 6.8, 7.9, 8.6], "bonds_at_the_saddle": "C–C 2.29 Å", "log10_prefactor": 12.8}, {"step": "C2H2* → CHC* + H*", "times": "9", "rev-vdW-DF2": [0.45, 1.49, -0.3, 2.3, 4.1], "r²SCAN+rVV10": [0.45, 1.56, -1.1, 1.6, 3.5], "optB88-vdW": [0.48, 1.54, -0.9, 1.8, 3.7], "RPBE": [0.56, 1.53, -0.7, 1.9, 3.8], "bonds_at_the_saddle": "C–H 1.58 Å", "log10_prefactor": 15.4}, {"step": "CHC* → C2* + H*", "times": "9", "rev-vdW-DF2": [0.17, 1.2, 1.5, 3.6, 5.1], "r²SCAN+rVV10": [0.06, 1.19, 1.7, 3.7, 5.1], "optB88-vdW": [0.21, 1.26, 0.9, 3.1, 4.6], "RPBE": [0.25, 1.27, 0.8, 3.0, 4.6], "bonds_at_the_saddle": "C–H 1.57 Å", "log10_prefactor": 14.2}, {"step": "Al* + H* → AlH*", "times": "9", "rev-vdW-DF2": [0.04, 0.39, 9.4, 10.1, 10.6], "r²SCAN+rVV10": [0.04, 0.41, 9.2, 9.9, 10.5], "optB88-vdW": [-0.04, 0.37, 9.5, 10.2, 10.7], "RPBE": [-0.12, 0.35, 9.7, 10.4, 10.9], "bonds_at_the_saddle": "Al–H 2.19 Å", "log10_prefactor": 13.5}, {"step": "2 H* → H2*", "times": "21/2", "rev-vdW-DF2": [0.47, 0.48, 7.8, 8.9, 9.7], "r²SCAN+rVV10": [0.49, 0.49, 7.6, 8.8, 9.6], "optB88-vdW": [0.45, 0.48, 8.0, 9.1, 9.9], "RPBE": [0.43, 0.45, 8.3, 9.3, 10.0], "bonds_at_the_saddle": "H–H 1.18 Å", "log10_prefactor": 13.2}, {"step": "H2* → H2(g)", "times": "21/2", "rev-vdW-DF2": [0.52, 0.52, 9.4, 10.3, 10.9], "r²SCAN+rVV10": [0.71, 0.71, 7.3, 8.5, 9.4], "optB88-vdW": [0.41, 0.41, 10.5, 11.2, 11.6], "RPBE": [0.3, 0.3, 11.7, 12.1, 12.5], "log10_prefactor": 14.8}, {"step": "Rh* → Rh(s)", "times": "2", "reaction_energy_eV": {"rev-vdW-DF2": -1.04, "r²SCAN+rVV10": -1.07, "optB88-vdW": -0.93, "RPBE": -0.76}}, {"step": "2/9 Rh(s) + Al* → 1/9 Rh2Al9(s)", "times": "9", "reaction_energy_eV": {"rev-vdW-DF2": -0.01, "r²SCAN+rVV10": -0.07, "optB88-vdW": 0.0, "RPBE": -0.24}}]}, {"dose": "AlH3(N(CH3)3)", "sum": "9 AlH3(N(CH3)3)(g) + 9 AlH* + 9 C2* → 18 Al* + 9 N(CH3)3(g) + 9 C2H4(g)", "steps": [{"step": "AlH3(N(CH3)3)(g) → AlH3(N(CH3)3)*", "times": "9", "rev-vdW-DF2": [-3.18, 0.0, 4.9, 4.9, 4.9], "r²SCAN+rVV10": [-3.62, 0.0, 4.9, 4.9, 4.9], "optB88-vdW": [-3.03, 0.0, 4.9, 4.9, 4.9], "RPBE": [-2.24, 0.0, 4.9, 4.9, 4.9]}, {"step": "AlH3(N(CH3)3)* → AlH2(N(CH3)3)* + H*", "times": "9", "rev-vdW-DF2": [-0.02, 0.06, 12.9, 13.0, 13.0], "r²SCAN+rVV10": [-0.01, 0.07, 12.9, 12.9, 13.0], "optB88-vdW": [0.0, 0.08, 12.7, 12.8, 12.9], "RPBE": [-0.02, 0.07, 12.9, 13.0, 13.0], "bonds_at_the_saddle": "Al–H 2.53 Å", "log10_prefactor": 13.5}, {"step": "AlH2(N(CH3)3)* → AlH2* + N(CH3)3*", "times": "9", "rev-vdW-DF2": [0.22, 0.81, 5.7, 7.1, 8.1], "r²SCAN+rVV10": [0.26, 0.9, 4.7, 6.3, 7.4], "optB88-vdW": [0.2, 0.79, 5.9, 7.2, 8.2], "RPBE": [0.39, 0.67, 7.1, 8.3, 9.1], "bonds_at_the_saddle": "Al–N 3.70 Å", "log10_prefactor": 14.2}, {"step": "N(CH3)3* → N(CH3)3(g)", "times": "9", "rev-vdW-DF2": [1.03, 1.03, 6.7, 8.4, 9.5], "r²SCAN+rVV10": [1.13, 1.13, 5.6, 7.5, 8.8], "optB88-vdW": [1.12, 1.12, 5.7, 7.6, 8.8], "RPBE": [0.12, 0.12, 13.0, 13.1, 13.1], "log10_prefactor": 17.4}, {"step": "AlH2* → AlH* + H*", "times": "9", "rev-vdW-DF2": [-0.07, 0.04, 13.0, 13.1, 13.1], "r²SCAN+rVV10": [-0.04, 0.05, 13.0, 13.0, 13.1], "optB88-vdW": [-0.05, 0.05, 13.0, 13.0, 13.1], "RPBE": [-0.04, 0.05, 13.0, 13.0, 13.1], "bonds_at_the_saddle": "Al–H 2.56 Å", "log10_prefactor": 13.4}, {"step": "AlH* → Al* + H*", "times": "18", "rev-vdW-DF2": [-0.04, 0.34, 9.8, 10.4, 10.8], "r²SCAN+rVV10": [-0.04, 0.37, 9.5, 10.2, 10.6], "optB88-vdW": [0.04, 0.42, 8.9, 9.7, 10.2], "RPBE": [0.12, 0.48, 8.3, 9.2, 9.8], "bonds_at_the_saddle": "Al–H 2.19 Å", "log10_prefactor": 13.4}, {"step": "C2* + H* → CHC*", "times": "9", "rev-vdW-DF2": [-0.17, 1.03, 2.5, 4.4, 5.8], "r²SCAN+rVV10": [-0.06, 1.13, 1.4, 3.5, 5.0], "optB88-vdW": [-0.21, 1.05, 2.2, 4.2, 5.6], "RPBE": [-0.25, 1.02, 2.5, 4.4, 5.8], "bonds_at_the_saddle": "C–H 1.57 Å", "log10_prefactor": 13.4}, {"step": "CHC* + H* → C2H2*", "times": "9", "rev-vdW-DF2": [-0.45, 1.03, 2.6, 4.6, 6.0], "r²SCAN+rVV10": [-0.45, 1.11, 1.9, 4.0, 5.4], "optB88-vdW": [-0.48, 1.06, 2.3, 4.3, 5.8], "RPBE": [-0.56, 0.97, 3.3, 5.1, 6.4], "bonds_at_the_saddle": "C–H 1.58 Å", "log10_prefactor": 13.7}, {"step": "C2H2* + H* → CH2CH*", "times": "9", "rev-vdW-DF2": [0.38, 1.08, 1.4, 3.4, 4.9], "r²SCAN+rVV10": [0.52, 1.22, -0.2, 2.1, 3.8], "optB88-vdW": [0.34, 1.05, 1.7, 3.7, 5.1], "RPBE": [0.27, 1.08, 1.4, 3.4, 4.9], "bonds_at_the_saddle": "C–H 1.61 Å", "log10_prefactor": 12.9}, {"step": "CH2CH* + H* → C2H4*", "times": "9", "rev-vdW-DF2": [-0.27, 0.45, 8.0, 8.9, 9.6], "r²SCAN+rVV10": [-0.22, 0.49, 7.6, 8.6, 9.3], "optB88-vdW": [-0.37, 0.46, 7.9, 8.8, 9.5], "RPBE": [-0.41, 0.45, 8.1, 9.0, 9.6], "bonds_at_the_saddle": "C–H 1.71 Å", "log10_prefactor": 12.9}, {"step": "C2H4* → C2H4(g)", "times": "9", "rev-vdW-DF2": [1.1, 1.1, 5.1, 6.9, 8.2], "r²SCAN+rVV10": [1.27, 1.27, 3.3, 5.5, 7.0], "optB88-vdW": [1.03, 1.03, 5.8, 7.6, 8.8], "RPBE": [0.45, 0.45, 12.0, 12.7, 13.1], "log10_prefactor": 16.6}]}]}, "competing_reactions": {"fastest_steps_of_each_reactant_and_ligand": {"Rh(CH2CHCH2)3*": [{"step": "Rh(CH2CHCH2)3* → Rh(CH2CHCH2)3(g)", "rev-vdW-DF2": [0.8, 0.8, 9.3, 10.7, 11.6], "r²SCAN+rVV10": [1.04, 1.04, 6.7, 8.6, 9.8], "optB88-vdW": [0.82, 0.82, 9.2, 10.6, 11.5], "RPBE": [-0.41, 0.0, 13.0, 13.1, 13.1], "log10_prefactor": 17.7}, {"step": "Rh(CH2CHCH2)3* → Rh(CH2CHCH2)2(CH2CHCH)* + H*", "values": "as above"}, {"step": "Rh(CH2CHCH2)3* → Rh(CH2CHCH2)2* + CH2CHCH2*", "note": "Its top isn't a converged saddle, but is held where a learned potential's was.", "rev-vdW-DF2": [-2.44, 0.78, 5.4, 6.7, 7.6], "r²SCAN+rVV10": [-2.65, 0.84, 4.7, 6.2, 7.2], "optB88-vdW": [-2.25, 0.78, 5.4, 6.7, 7.7], "RPBE": [-1.52, 0.87, 4.4, 5.9, 7.0], "log10_prefactor": 13.6}], "AlH3(N(CH3)3)*": [{"step": "AlH3(N(CH3)3)* → AlH2(N(CH3)3)* + H*", "values": "as above"}, {"step": "AlH3(N(CH3)3)* → AlH3* + N(CH3)3*", "rev-vdW-DF2": [0.31, 0.9, 5.1, 6.7, 7.8], "r²SCAN+rVV10": [0.36, 0.99, 4.2, 5.9, 7.1], "optB88-vdW": [0.31, 0.89, 5.2, 6.8, 7.9], "RPBE": [0.46, 0.81, 6.0, 7.4, 8.4], "bonds_at_the_saddle": "Al–N 3.93 Å", "log10_prefactor": 14.6}, {"step": "AlH3(N(CH3)3)* → AlH3(N(CH3)3)(g)", "rev-vdW-DF2": [3.18, 3.18, -16.0, -10.3, -6.3], "r²SCAN+rVV10": [3.62, 3.62, -20.8, -14.2, -9.6], "optB88-vdW": [3.03, 3.03, -14.4, -9.0, -5.2], "RPBE": [2.24, 2.24, -6.0, -2.0, 0.8], "log10_prefactor": 17.7}], "CH2CHCH2*": [{"step": "CH2CHCH2* → CH2CHCH* + H*", "rev-vdW-DF2": [0.54, 1.05, 3.1, 4.8, 6.0], "r²SCAN+rVV10": [0.45, 1.0, 3.7, 5.3, 6.4], "optB88-vdW": [0.61, 1.13, 2.3, 4.1, 5.4], "RPBE": [0.67, 1.18, 1.8, 3.7, 5.1], "bonds_at_the_saddle": "C–H 1.65 Å", "log10_prefactor": 14.1}], "N(CH3)3*": [{"step": "N(CH3)3* → N(CH3)3(g)", "values": "as above"}, {"step": "N(CH3)3* → CH3N(CH2)CH3* + H*", "rev-vdW-DF2": [-0.01, 0.79, 5.5, 6.7, 7.6], "r²SCAN+rVV10": [-0.11, 0.76, 5.9, 7.1, 7.9], "optB88-vdW": [0.11, 0.93, 4.0, 5.5, 6.5], "RPBE": [0.23, 0.99, 3.4, 5.0, 6.1], "bonds_at_the_saddle": "C–H 1.53 Å", "log10_prefactor": 13.7}]}, "the_precursor_alone": {"about": "One dose and purge of the precursor on the clean face at 400 °C, in rev-vdW-DF2's simulation.", "gases_given_off_less_taken_up_per_nm2": {"H2(g)": 6.4, "Rh(CH2CHCH2)3(g)": -0.98, "C2H2(g)": 0.15}, "left_on_each_nm2": {"C2*": 3.5, "CH2CCH*": 0.52, "Rh*": 0.42}, "one_of_its_routes": "Rh(CH2CHCH2)3(g) → Rh(s) + 3 CH2CCH* + 3 H2(g)", "steps": [{"step": "Rh(CH2CHCH2)3(g) → Rh(CH2CHCH2)3*", "values": "as above"}, {"step": "Rh(CH2CHCH2)3* → Rh(CH2CHCH2)2(CH2CHCH)* + H*", "values": "as above"}, {"step": "Rh(CH2CHCH2)2(CH2CHCH)* → Rh(CH2CHCH2)2* + CH2CHCH*", "values": "as above"}, {"step": "Rh(CH2CHCH2)2* → Rh(CH2CHCH2)(CH2CHCH)* + H*", "values": "as above"}, {"step": "Rh(CH2CHCH2)(CH2CHCH)* → Rh(CH2CHCH2)* + CH2CHCH*", "values": "as above"}, {"step": "Rh(CH2CHCH2)* → Rh(CH2CHCH)* + H*", "values": "as above"}, {"step": "Rh(CH2CHCH)* → Rh* + CH2CHCH*", "values": "as above"}, {"step": "CH2CHCH* → CH2CCH* + H*", "times": "3", "rev-vdW-DF2": [-0.43, 0.82, 5.6, 6.9, 7.9], "r²SCAN+rVV10": [-0.51, 0.85, 5.4, 6.7, 7.6], "optB88-vdW": [-0.33, 0.89, 4.9, 6.3, 7.3], "RPBE": [-0.35, 0.94, 4.4, 5.9, 7.0], "bonds_at_the_saddle": "C–H 1.49 Å", "log10_prefactor": 14.1}, {"step": "2 H* → H2*", "times": "3", "values": "as above"}, {"step": "H2* → H2(g)", "times": "3", "values": "as above"}, {"step": "Rh* → Rh(s)", "values": "as above"}]}, "by_thermodynamics": {"about": "Each reactant's most favourable overall reaction by itself or with the film, whatever its rate, among the calculated solids and this network's gases, by rev-vdW-DF2's free energy at 300 °C.", "Rh(CH2CHCH2)3": {"reaction": "Rh(CH2CHCH2)3(g) → Rh(s) + 21/4 C(s) + 15/4 CH4(g)", "electronic energy, and free energy at 200, 300 and 400 °C with each gas at 1 bar, in eV": {"rev-vdW-DF2": [-5.27, -6.95, -7.27, -7.58], "r²SCAN+rVV10": [-5.4, -7.09, -7.41, -7.71], "optB88-vdW": [-5.31, -6.99, -7.31, -7.62], "RPBE": [-4.77, -6.46, -6.78, -7.08]}, "agreement": "The functionals agree on the sign at 300 °C, where they differ by up to 0.63 eV, or 9% of its mean size."}, "AlH3(N(CH3)3)": {"reaction": "AlH3(N(CH3)3)(g) → AlN(s) + 3 CH4(g)", "electronic energy, and free energy at 200, 300 and 400 °C with each gas at 1 bar, in eV": {"rev-vdW-DF2": [-4.87, -5.97, -6.21, -6.44], "r²SCAN+rVV10": [-5.29, -6.39, -6.63, -6.86], "optB88-vdW": [-4.94, -6.04, -6.27, -6.5], "RPBE": [-4.98, -6.09, -6.32, -6.55]}, "agreement": "The functionals agree on the sign at 300 °C, where they differ by up to 0.42 eV, or 7% of its mean size."}}, "decomposition_in_the_gas": {"method": "Single points in Gaussian bases in our DFT code, on PBE0-D3(BJ) structures, for the single steps that a search with the learned potential OrbMol-v2 found likeliest. Saddles have transition-state theory's rates, and bonds that break without one a ceiling, from rejoining at every collision. The rates are for 10 Pa of the vapour in 100 Pa of N2, and are forward ones alone, so less is lost where the products rejoin. Surfaces, chains and routes of several steps aren't counted, and can be far faster. Against 5 measured rates of silanes' and aluminium alkyls' eliminations at high pressure, the rates were off by a mean factor of 18.1 in ωB97M-V, 19.8 in PBE0-D3(BJ) and 86.0 in r²SCAN-D4. As free-energy barriers, in ωB97M-V, 8 differences between them of over 0.2 eV (0.68 on average) were 29% off, and 100% had the right sign. So ωB97M-V missed our pass mark (tenfold, with differences under 50% off and 85% right in sign). No transition metal's rate was checked, nor the slowing at low pressure. These rates aren't in the simulation.", "Rh(CH2CHCH2)3": {"fastest_at_400_°C": "Rh(CH2CHCH2)3 → Rh(CH2CHCH2)2 + CH2CHCH2", "doubts": ["Some of these results are doubtful; see the notes after them."], "log10 of a ceiling on the calculated channels' forward rate per second at 200, 300 and 400 °C": {"ωB97M-V": [-1.8, 1.6, 3.9], "PBE0-D3(BJ)": [-2.3, 1.6, 4.2], "r²SCAN-D4": [-3.0, 1.0, 3.7], "ωB97M(2)": [-7.4, -2.7, 0.6], "CCSD(T)": [-5.3, -1.0, 2.1]}, "notes_on_the_results": {"doubts": ["The total lacks Rh(CH2CHCH2)3 → RhH(CH2CHCH2)2 + CH2CCH2, which has no rate but may be faster.", "ωB97M-V's energy of Rh(CH2CHCH2)3 → Rh(CH2CHCH2)2 + CH2CHCH2 is 34 kJ/mol below CCSD(T)'s 261 (both electronic), so the main value is unsure.", "The energy of Rh(CH2CHCH2)3 → Rh(CH2CHCH2)2 + CH2CHCH2 by ωB97M(2) lies 51 kJ/mol outside the other functionals' 221 to 227 (all electronic). Either side may be wrong."]}}, "AlH3(N(CH3)3)": {"fastest_at_400_°C": "AlH3(N(CH3)3) → AlH3 + N(CH3)3", "log10 of a ceiling on the calculated channels' forward rate per second at 200, 300 and 400 °C": {"ωB97M-V": [2.3, 4.2, 5.3], "PBE0-D3(BJ)": [2.3, 4.2, 5.3], "r²SCAN-D4": [2.0, 4.1, 5.2], "ωB97M(2)": [2.2, 4.2, 5.3], "CCSD(T)": [2.1, 4.1, 5.3]}}}}, "simulated_growth": {"about": "Simulated every 25 °C. Growth is the metal's atoms a nm² in the last cycle, and counts from 0.15. It's unlimited, as in chemical vapour deposition, if it's over 30 or if a dose of the precursor by itself still deposits over a quarter as much after 200 to 1,900 s of it, on the shared steps, which lack any traps or routes that this cycle's add. That deposit may then still be changing, by tenfold or more. What one reactant deposits otherwise is named at about that share, and etching is a net loss of the metal. Such rates assume an endless supply of gas. Self-limited growth needn't be saturated, since the cycle may clear the residues that stop a reactant by itself. A window is where growth is self-limited, the metal's share of the deposit is within 9 at.% of the film's, the precursor doesn't go on depositing with its residues, and no foreign solid is named. One is named only if it's favoured at the end of every dose (in unlimited growth, of the precursor's), among the elements and the incomplete set of compounds, nearly all binary, that were calculated. The face also has to hold over one atom a nm² of each of its foreign elements, even if only in whole ligands, so a solid may be favoured within a window too. Of several, the one that gains most for each of its atoms is named, though another may be more stable. All four functionals put every checked deposition from a halide, a carbonyl or RuO4 too far uphill, by about half of its enthalpy's mean size, so a lack of growth, or etching, may be false even where they agree.", "doubt": "The precursor's carbon has no sink in the model's main runs, so any that stays shuts the face, and limits the growth by assumption. A lack of deposition by the precursor alone, or a window's upper end, is therefore no sign that it's stable. In the other limit, if its carbon can also become graphite with no barrier, which may be too easy, the precursor alone first goes on depositing at 325 °C in rev-vdW-DF2. Only bare C atoms and chains become graphite, so any other fragments can jam the face, and delay that by over 100 K.", "rev-vdW-DF2": {"outcomes": {"50 °C": "no growth of RhAl, with solid C favoured; the co-reactant by itself, from the clean face, goes on depositing its own metal", "75 to 350 °C": "the cycles deposit an excess of the co-reactant's metal, with solid C favoured; the co-reactant by itself, from the clean face, goes on depositing its own metal", "375 to 625 °C": "the cycles deposit an excess of the co-reactant's metal, off the film's composition, with solid C favoured; the co-reactant by itself, from the clean face, goes on depositing its own metal", "650 °C": "the cycles deposit an excess of the co-reactant's metal, with solid C favoured; the co-reactant by itself, from the clean face, goes on depositing its own metal"}, "°C": [100, 150, 200, 250, 300, 350, 400], "Rh in a cycle": [0, 0.043, 0.023, 0.014, 0.018, 0.057, 0.34], "Al in a cycle": [24, 970, 18000, 190000, 1400000, 7000000, 11000000], "Rh from the precursor alone, with no sink for its carbon": [0, 0, 0, 0, 0, 0, 0], "Rh from the precursor alone, if its residues can form solids, and its carbon graphite, with no barrier": [0, 0, 0, 0, 0.087, 2.4, 26], "atoms from AlH3(N(CH3)3) alone, in one dose after a long exposure of the clean face": [24, 970, 18000, 190000, 1400000, 7000000, 11000000], "still_changing_in_the_last_cycle": "50 °C", "C left in broken ligands by its first dose": [7.3, 7.8, 9.5, 11, 11, 9.7, 8.5], "at_50_°C_where_the_cycles_give_no_growth": {"left_on_each_nm2": {"Al*": 15, "Al(N(CH3)3)*": 3.4, "Rh(CH2CHCH2)(CH2CHCH)*": 2.3, "H*": 0.79}}}, "r²SCAN+rVV10": {"outcomes": {"50 °C": "no growth of RhAl", "75 °C": "no growth of RhAl, with solid C favoured", "100 °C": "no growth of RhAl", "125 °C": "no growth of RhAl; the co-reactant by itself, from the clean face, goes on depositing its own metal", "150 to 225 °C": "the cycles deposit an excess of the co-reactant's metal, with solid C favoured; the co-reactant by itself, from the clean face, goes on depositing its own metal", "250 to 625 °C": "the cycles deposit an excess of the co-reactant's metal, off the film's composition, with solid C favoured; the co-reactant by itself, from the clean face, goes on depositing its own metal", "650 °C": "the cycles deposit an excess of the co-reactant's metal, with solid C favoured; the co-reactant by itself, from the clean face, goes on depositing its own metal"}, "°C": [100, 150, 200, 250, 300, 350, 400], "Rh in a cycle": [0, 0, 0.014, 0.2, 0.22, 0.21, 0.31], "Al in a cycle": [0, 1.8, 53, 970, 11000, 82000, 470000], "Rh from the precursor alone, with no sink for its carbon": [0, 0, 0, 0, 0, 0, 0], "Rh from the precursor alone, if its residues can form solids, and its carbon graphite, with no barrier": [0, 0, 0, 0, 0, 0, 1.3], "atoms from AlH3(N(CH3)3) alone, in one dose after a long exposure of the clean face": [0, 1.8, 53, 970, 11000, 82000, 470000], "still_changing_in_the_last_cycle": "125 °C", "C left in broken ligands by its first dose": [7.3, 7.4, 7.6, 8.2, 10, 12, 11], "at_125_°C_where_the_cycles_give_no_growth": {"left_on_each_nm2": {"Al*": 13, "Al(N(CH3)3)*": 3.4, "Rh(CH2CHCH2)(CH2CHCH)*": 2.1, "H*": 0.76}, "most_limiting_step": "Rh(CH2CHCH2)* + H* → Rh* + CH3CHCH2*, in the dose and purge of AlH3(N(CH3)3). Its barrier on the bare face is 0.78 eV. Made ten times faster both ways, it raises the growth a few cycles later from 8.5e-05 to 0.00033, the most of 15 tried that pile up no residue. Over the last 20 of 200 more cycles the mean growth is 0.00014 with that haste, and 6e-05 without. It makes a bare adatom, which real growth may not need."}}, "optB88-vdW": {"outcomes": {"50 to 325 °C": "the cycles deposit an excess of the co-reactant's metal, with solid C favoured; the co-reactant by itself, from the clean face, goes on depositing its own metal", "350 to 625 °C": "the cycles deposit an excess of the co-reactant's metal, off the film's composition, with solid C favoured; the co-reactant by itself, from the clean face, goes on depositing its own metal", "650 °C": "the cycles deposit an excess of the co-reactant's metal, with solid C favoured; the co-reactant by itself, from the clean face, goes on depositing its own metal"}, "°C": [100, 150, 200, 250, 300, 350, 400], "Rh in a cycle": [0.0072, 0.059, 0.013, 0.0081, 0.011, 0.24, 0.5], "Al in a cycle": [120, 4000, 65000, 610000, 3900000, 11000000, 11000000], "Rh from the precursor alone, with no sink for its carbon": [0, 0, 0, 0, 0, 0, 0], "Rh from the precursor alone, if its residues can form solids, and its carbon graphite, with no barrier": [0, 0, 0, 0, 0.39, 9.0, 45], "atoms from AlH3(N(CH3)3) alone, in one dose after a long exposure of the clean face": [120, 4000, 65000, 610000, 3900000, 11000000, 11000000], "still_changing_in_the_last_cycle": "150 °C", "C left in broken ligands by its first dose": [6.6, 8.2, 9.3, 11, 9.4, 8.7, 8.1]}, "RPBE": {"outcomes": {"50 °C": "no growth of RhAl; the co-reactant by itself, from the clean face, goes on depositing its own metal", "75 to 100 °C": "the cycles deposit an excess of the co-reactant's metal; the co-reactant by itself, from the clean face, goes on depositing its own metal", "125 to 150 °C": "the cycles deposit an excess of the co-reactant's metal, with solid C favoured; the co-reactant by itself, from the clean face, goes on depositing its own metal", "175 to 275 °C": "the cycles deposit an excess of the co-reactant's metal; the co-reactant by itself, from the clean face, goes on depositing its own metal", "300 to 475 °C": "the cycles deposit an excess of the co-reactant's metal, with solid C favoured; the co-reactant by itself, from the clean face, goes on depositing its own metal", "500 to 650 °C": "the cycles deposit an excess of the co-reactant's metal; the co-reactant by itself, from the clean face, goes on depositing its own metal"}, "°C": [100, 150, 200, 250, 300, 350, 400], "Rh in a cycle": [0, 0, 0, 0, 0, 0, 0], "Al in a cycle": [26, 1000, 19000, 200000, 1400000, 7100000, 11000000], "Rh from the precursor alone, with no sink for its carbon": [0, 0, 0, 0, 0, 0, 0], "Rh from the precursor alone, if its residues can form solids, and its carbon graphite, with no barrier": [0, 0, 0, 0, 0, 0, 0], "atoms from AlH3(N(CH3)3) alone, in one dose after a long exposure of the clean face": [26, 1000, 19000, 200000, 1400000, 7100000, 11000000], "still_changing_in_the_last_cycle": "50 °C", "C left in broken ligands by its first dose": [0, 0, 0, 0, 0, 0, 0], "at_50_°C_where_the_cycles_give_no_growth": {"left_on_each_nm2": {"Al*": 16, "Al(N(CH3)3)*": 3.4}}}, "rev-vdW-DF2, if every adsorbate crowds every other": {"50 to 650 °C": "the cycles deposit an excess of the co-reactant's metal; the co-reactant by itself, from the clean face, goes on depositing its own metal"}}, "one_simulated_cycle": {"about": "Cycle 3 of rev-vdW-DF2's simulation at 375 °C, on each nm². Only the largest amounts are given.", "doses": [{"dose": "Rh(CH2CHCH2)3", "gases_given_off_less_taken_up": {"H2(g)": 2.6, "HCN(g)": 0.55, "Rh(CH2CHCH2)3(g)": -0.16}, "left_after_its_purge": {"Al*": 16, "AlH*": 3.3, "C2*": 1.8, "CH3N(C)CH3*": 0.96, "CN*": 0.051}, "change_in_solids": {"Al(s)": -0.51, "Rh2Al9(s)": 0.057}}, {"dose": "AlH3(N(CH3)3)", "gases_given_off_less_taken_up": {"H2(g)": 16000000, "AlH3(N(CH3)3)(g)": -11000000, "N(CH3)3(g)": 11000000, "CH4(g)": 30, "HCN(g)": 16, "C2H4(g)": 1.8, "CH3NCH2(g)": 0.29}, "left_after_its_purge": {"Al*": 16, "AlH*": 3.5, "CH3N(C)CH3*": 1.5, "C2*": 0.53, "CN*": 0.08}, "change_in_solids": {"Al(s)": 11000000}}]}, "simulated_window_up_to_400_°C": {"rev-vdW-DF2": "none", "r²SCAN+rVV10": "none", "optB88-vdW": "none", "RPBE": "none", "agreement": "No functional has one.", "rev-vdW-DF2, if every adsorbate crowds every other": "none"}}